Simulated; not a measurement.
{"film": "amorphous HfSiO₄", "guest": "Ru", "method": "Plane-wave PAW DFT in our DFT code, at Γ, in fixed periodic cells with one added atom of the guest. Many starts were proposed by a learned potential, and r²SCAN found every structure here, with a cutoff of 330 eV, coarse grids and a held total spin. Energies are single points at those structures, with a free spin and the program's search for lower electronic states, in r²SCAN, r²SCAN+rVV10 and PBEsol at 570 eV, and in HSE06 and DD-PBE0 at 510 eV. (The cutoffs are smooth, and the program's warnings quote their upper ends, 10% higher.) Another method may prefer another site, spin or path than r²SCAN's. DD-PBE0 is PBE0 with 1/ε∞ of exact exchange, here 0.33. A full shell with a wide gap was tested for a magnetic state only in r²SCAN. There is no spin–orbit coupling, and no thermal or zero-point term. A cell's highest filled and lowest empty Kohn–Sham levels are given where they lie at the guest, shifted for its images, which can put them outside the gap.", "cells": "The film is modelled by 6 periodic cells, with no surface, which were chosen from 8 for a low energy, a wide gap and few dangling bonds. First the learned potential PET-MAD-S 1.6 quenched them from the melt at a median rate of about 70 K/ps, with springs to keep hot anions from pairing. r²SCAN, in an earlier build of our DFT code, then aged each by keeping whichever of over 100 local disturbances lowered it, and r²SCAN+rVV10 relaxed it to zero stress. This record uses 3 of them.", "check_against_measurements": "We found no measured energy of solution or charge level to check these against. Ten ions' bonds in silica, two silicate glasses and As₂Se₃ were a mean of 3.7% from those in X-ray absorption, and mostly too long, which missed our mark of 3%. The measured ions have compensating charges nearby, which these lack, and six are in a glass of another composition.", "known_errors": "Cells scatter by a median 0.14 eV, and in 10 trials another seed's first search moved the stablest energy by a mean of 0.15 eV (each about 6% of a typical one), and at worst by 0.65 eV. In cells four times as large, 9 energies at charge +1 moved by a mean of 0.02 eV (about 1%), 16 at +2 by 0.10 eV (2%), and 10 at higher charges by 0.25 eV (5%), and at worst by 0.53 eV. About a tenth of charged sites have a potential that is centred away from the guest, and can be further off. VASP's r²SCAN, at the same structures, differed from 21 energies of solution by a mean of 0.04 eV (1.5%). A search twice as hard found a site over 0.1 eV lower for 16 of 81 charges, and ended that much higher for 3. Real films have rarer and deeper sites, and other defects, than a few small cells do, and their density may differ.", "film_alone": {"atoms_in_a_cell": {"Hf": 18, "O": 72, "Si": 18}, "density_g_per_cm3": 5.52, "r²SCAN_permittivity_at_Γ_as_a_median_of_three_cells": {"static": 8.7, "optical": 3.03}, "gap_at_Γ_eV": {"r²SCAN": 4.81, "r²SCAN+rVV10": 4.77, "PBEsol": 4.25, "HSE06": 5.96, "DD-PBE0": 7.52}}, "definitions": "An energy of solution is that of moving one atom from its own crystal (hcp Ru, relaxed in each semilocal method on a dense mesh), or from the vacuum, to the lowest site found in a cell. Any electrons go to or from the middle of that method's gap. A real contact sets another Fermi level, and each eV higher adds the charge × 1 eV, so a negative energy needn't mean that the metal dissolves. A charge is the whole cell's, and needn't be the guest's oxidation state. Its images are corrected by Kumagai and Oba's scheme. Charges from −1 to +4 were tried. A learned potential relaxed over 100 starts in a cell, in its voids and its bonds, and at each charge r²SCAN relaxed the lowest few and some others. In cell 1 r²SCAN also started from low sites found there for Hf, Mg and Ir. In cell 2 r²SCAN also started from low sites found there for Nb, Pt and Pd. In cell 3 r²SCAN also started from low sites found there for V, Ta and Mn. The guest replaces no atom, so a slow reaction with the film could end lower. A charge has values only if r²SCAN leaves no loose electron, hole or spin in the film in at least half of the cells, though the film's own bonds may take up or give a pair of electrons. A level under 0 or over the gap lies in a band. Two of the film's atoms count as bonded up to 0.33 Å over their covalent radii's sum, unless both are Si, Ge, B or P and they share two or more N, O or C neighbours. A bond is listed as broken or made only if their distance also changes by over 0.5 Å, and a metal's contacts with metals, Si or Ge aren't listed.", "stablest_charge_at_mid-gap": {"r²SCAN": "+1", "r²SCAN+rVV10": "+1", "PBEsol": "+1", "HSE06": "+2", "DD-PBE0": "+2"}, "its_mean_energy_of_solution_eV": {"from_its_crystal": {"r²SCAN": 3.12, "r²SCAN+rVV10": 3.06, "PBEsol": 3.96}, "from_the_free_atom": {"r²SCAN": -3.16, "r²SCAN+rVV10": -3.61, "PBEsol": -3.81, "HSE06": -3.07, "DD-PBE0": -3.27}}, "references'_moments_μB": {"the_free_atom": 4.0}, "mean_charge_levels_over_the_valence_edge_eV": {"r²SCAN": {"+4/+3": 0.35, "+3/+2": 1.38, "+2/+1": 2.37, "+1/0": 2.85, "0/−1": 3.28}, "r²SCAN+rVV10": {"+4/+3": 0.34, "+3/+2": 1.38, "+2/+1": 2.37, "+1/0": 2.83, "0/−1": 3.27}, "PBEsol": {"+4/+3": 0.25, "+3/+2": 1.45, "+2/+1": 2.03, "+1/0": 2.31, "0/−1": 2.75}, "HSE06": {"+4/+3": 0.89, "+3/+2": 2.04, "+2/+1": 3.29, "+1/0": 3.78, "0/−1": 4.22}, "DD-PBE0": {"+4/+3": 1.62, "+3/+2": 2.8, "+2/+1": 4.27, "+1/0": 4.76, "0/−1": 5.23}}, "methods_agree_on": {"the_stablest_charge": false, "the_sign_from_its_crystal": true, "the_sign_from_the_free_atom": true}, "by_charge": {"−1": {"mean_from_its_crystal_eV": {"r²SCAN": 4.44, "r²SCAN+rVV10": 4.38, "PBEsol": 4.77}, "mean_from_the_free_atom_eV": {"r²SCAN": -1.83, "r²SCAN+rVV10": -2.29, "PBEsol": -2.99, "HSE06": -0.73, "DD-PBE0": -0.3}, "r²SCAN_lowest_sites": {"cell 1": {"from_its_crystal_eV": 4.38, "charge_correction_in_that_eV": 0.09, "film's_bonds_changed": {"broken": {"Hf–O": 3, "Si–O": 1}, "made": {"Hf–O": 4}}, "neighbours_Å": "O 2.13, O 2.22, O 2.33, Hf 2.63, Hf 2.65", "guest's_Bader_charge_e": -0.11, "cell's_moment_μB": 1.0, "guest's_Hirshfeld_moment_μB": 0.85, "highest_filled_level": {"over_the_film's_valence_edge_eV": 2.82, "share_on_the_guest": 0.74}, "lowest_empty_level": {"over_the_film's_valence_edge_eV": 4.57, "share_on_the_guest": 0.59}, "atoms_within_3.6_Å_of_the_guest_xyz": "O 1.98 0.64 -0.45; O -2.16 -0.48 0.09; O 0.84 -2.14 -0.35; Hf -0.37 1.72 1.96; Hf 0.52 -1.94 1.72; O -1.86 2.15 0.46; Si 0.70 -2.06 -1.94; O -0.81 -1.57 -2.34; Si -2.80 1.02 -0.27; Hf 2.63 0.35 1.42; Si 2.29 0.45 -2.04; O 1.19 0.51 2.89; O 1.76 -0.97 -2.54; O -1.19 -1.19 2.82; O 1.16 2.76 1.43; O -1.17 -3.14 1.16; O 2.72 -1.62 1.67"}, "cell 2": {"from_its_crystal_eV": 4.24, "charge_correction_in_that_eV": 0.12, "film's_bonds_changed": {"broken": {"Hf–O": 1}, "made": {"Hf–O": 1}}, "neighbours_Å": "O 1.97, O 2.07, Hf 2.59, Hf 2.65, O 2.69", "guest's_Bader_charge_e": -0.12, "cell's_moment_μB": 1.0, "guest's_Hirshfeld_moment_μB": 0.88, "highest_filled_level": {"over_the_film's_valence_edge_eV": 2.46, "share_on_the_guest": 0.65}, "lowest_empty_level": {"over_the_film's_valence_edge_eV": 4.36, "share_on_the_guest": 0.62}, "atoms_within_3.6_Å_of_the_guest_xyz": "O -1.03 -0.54 -1.58; O 1.16 1.43 0.94; Hf 2.56 0.40 -0.05; Hf -0.72 2.28 1.14; O -1.87 -1.00 1.66; Hf 0.39 0.37 -2.67; O 2.26 -1.82 -0.06; Hf -2.36 1.12 -1.27; O 2.46 0.34 -2.10; O -0.93 1.28 2.86; O -1.29 2.95 -0.74; O -2.76 1.66 0.78; Si -1.69 -0.10 3.00"}, "cell 3": {"from_its_crystal_eV": 4.7, "charge_correction_in_that_eV": 0.13, "film's_bonds_changed": {"broken": {"Hf–O": 1}}, "neighbours_Å": "O 2.05, O 2.12, Hf 2.68", "guest's_Bader_charge_e": -0.14, "cell's_moment_μB": 1.0, "guest's_Hirshfeld_moment_μB": 1.03, "highest_filled_level": {"over_the_film's_valence_edge_eV": 2.97, "share_on_the_guest": 0.71}, "lowest_empty_level": {"over_the_film's_valence_edge_eV": 4.51, "share_on_the_guest": 0.72}, "atoms_within_3.6_Å_of_the_guest_xyz": "O -1.71 -1.06 -0.42; O 1.91 0.91 -0.18; Hf 0.65 2.50 -0.71; O -0.64 -0.10 -2.70; Hf -2.24 0.80 -1.47; O 2.47 -1.66 0.34; Hf -0.82 -2.11 -2.00; Si 3.02 -0.17 0.38; O -0.11 -3.08 -0.15; Hf -2.78 -0.51 1.27; O 1.24 -2.00 -2.14; O -0.99 2.49 -1.89; O -3.42 0.87 0.10; O 0.47 -1.02 3.35"}}}, "0": {"mean_from_its_crystal_eV": {"r²SCAN": 3.56, "r²SCAN+rVV10": 3.5, "PBEsol": 4.15}, "mean_from_the_free_atom_eV": {"r²SCAN": -2.71, "r²SCAN+rVV10": -3.17, "PBEsol": -3.62, "HSE06": -1.97, "DD-PBE0": -1.77}, "r²SCAN_lowest_sites": {"cell 1": {"from_its_crystal_eV": 3.43, "film's_bonds_changed": {"broken": {"Hf–O": 2, "Si–O": 1}, "made": {"Hf–O": 4}}, "neighbours_Å": "O 2.08, O 2.15, O 2.17, O 2.36, Hf 2.67", "guest's_Bader_charge_e": 0.25, "cell's_moment_μB": 0, "highest_filled_level": {"over_the_film's_valence_edge_eV": 2.02, "share_on_the_guest": 0.74}, "lowest_empty_level": {"over_the_film's_valence_edge_eV": 4.29, "share_on_the_guest": 0.58}, "atoms_within_3.6_Å_of_the_guest_xyz": "O 0.84 -1.89 -0.28; O -2.04 -0.67 0.10; O 2.04 0.62 -0.39; O -1.45 1.81 0.42; Hf -0.22 1.60 2.14; Si -2.62 0.86 -0.26; Hf 0.67 -1.97 1.84; Si 0.77 -2.02 -1.92; O -0.74 -1.61 -2.35; Si 2.40 0.46 -1.98; O 1.28 0.24 2.88; Hf 2.81 0.31 1.44; O 1.82 -0.93 -2.51; O -1.07 -1.23 2.88; O 1.37 2.55 1.60; O -2.72 1.07 -1.89; O -1.00 -3.21 1.27"}, "cell 2": {"from_its_crystal_eV": 3.41, "film's_bonds_changed": {"broken": {"Hf–O": 3}, "made": {"Hf–O": 1}}, "neighbours_Å": "O 2.09, O 2.16, O 2.54, Hf 2.61", "guest's_Bader_charge_e": 0.37, "cell's_moment_μB": 2.0, "guest's_Hirshfeld_moment_μB": 1.88, "highest_filled_level": {"over_the_film's_valence_edge_eV": 2.27, "share_on_the_guest": 0.79}, "lowest_empty_level": {"over_the_film's_valence_edge_eV": 3.82, "share_on_the_guest": 0.76}, "atoms_within_3.6_Å_of_the_guest_xyz": "O 0.43 -1.56 1.31; O -0.99 1.39 -1.31; O -0.72 1.47 1.93; Hf -1.74 -0.58 -1.85; O 1.95 -1.60 -1.06; Hf 0.40 -2.75 -0.33; O -2.95 0.90 0.74; Si -2.30 1.07 2.20; O -0.93 -2.26 -2.32; O 1.78 2.91 -0.77; Si -1.58 2.88 -1.41"}, "cell 3": {"from_its_crystal_eV": 3.85, "film's_bonds_changed": "none", "neighbours_Å": "O 2.06, O 2.12, O 2.64", "guest's_Bader_charge_e": 0.25, "cell's_moment_μB": 2.0, "guest's_Hirshfeld_moment_μB": 1.77, "highest_filled_level": {"over_the_film's_valence_edge_eV": 2.36, "share_on_the_guest": 0.69}, "lowest_empty_level": {"over_the_film's_valence_edge_eV": 3.68, "share_on_the_guest": 0.62}, "atoms_within_3.6_Å_of_the_guest_xyz": "O -1.75 -1.01 -0.41; O 1.82 1.06 -0.27; O 2.16 -1.50 0.27; O -0.81 -0.16 -2.68; Hf 0.62 2.57 -1.11; Si 2.87 -0.07 0.32; Hf -2.50 0.72 -1.55; Hf -0.93 -2.19 -1.92; O -0.22 -3.14 -0.08; O 1.10 -2.07 -2.15; Hf -2.83 -0.61 1.33; O -1.32 2.37 -1.92; O -3.34 0.89 0.22"}}}, "+1": {"mean_from_its_crystal_eV": {"r²SCAN": 3.12, "r²SCAN+rVV10": 3.06, "PBEsol": 3.96}, "mean_from_the_free_atom_eV": {"r²SCAN": -3.16, "r²SCAN+rVV10": -3.61, "PBEsol": -3.81, "HSE06": -2.76, "DD-PBE0": -2.77}, "r²SCAN_lowest_sites": {"cell 1": {"from_its_crystal_eV": 2.96, "charge_correction_in_that_eV": 0.14, "film's_bonds_changed": {"broken": {"Hf–O": 4, "Si–O": 2}, "made": {"Hf–O": 4}}, "neighbours_Å": "O 1.98, O 1.99, O 2.21, Si 2.24, O 2.26", "guest's_Bader_charge_e": 0.63, "cell's_moment_μB": 1.0, "guest's_Hirshfeld_moment_μB": 0.87, "highest_filled_level": {"over_the_film's_valence_edge_eV": 2.09, "share_on_the_guest": 0.7}, "lowest_empty_level": {"over_the_film's_valence_edge_eV": 3.39, "share_on_the_guest": 0.75}, "atoms_within_3.6_Å_of_the_guest_xyz": "O -1.47 0.78 1.08; O 0.25 1.75 -0.91; O 1.43 -1.12 -1.26; Si 1.36 0.04 1.78; O -0.04 -2.20 0.51; O 2.47 -1.21 1.41; Si -1.63 2.23 1.74; O 0.64 -0.36 3.20; Hf 1.96 -2.68 -0.03; O -3.00 -1.20 -0.78; Si -0.15 3.28 -0.60; Si 2.63 -0.41 -2.11; O 2.36 1.29 2.13; O -0.43 -0.59 -3.44; Si -1.18 -3.18 1.18; O -0.98 3.37 0.78"}, "cell 2": {"from_its_crystal_eV": 3.23, "charge_correction_in_that_eV": 0.18, "film's_bonds_changed": "none", "neighbours_Å": "O 2.00, O 2.12, O 2.28", "guest's_Bader_charge_e": 0.77, "cell's_moment_μB": 3.0, "guest's_Hirshfeld_moment_μB": 2.57, "highest_filled_level": {"over_the_film's_valence_edge_eV": 1.44, "share_on_the_guest": 0.73}, "lowest_empty_level": {"over_the_film's_valence_edge_eV": 2.91, "share_on_the_guest": 0.76}, "atoms_within_3.6_Å_of_the_guest_xyz": "O -0.05 0.50 -1.94; O -1.46 -0.45 1.46; O 1.42 1.74 0.41; O 2.61 -1.06 -0.41; Hf -1.82 1.62 -1.62; Hf -0.28 2.86 0.87; Si -1.30 0.49 2.80; O -0.46 1.82 2.56; O -3.11 0.27 -0.76; Hf 3.05 1.08 -0.39; O -2.28 2.33 0.40; Hf -3.02 -1.34 0.40; O 1.63 -1.30 2.69; O -0.52 3.21 -1.09; O -1.96 -2.85 -0.18; O 0.42 -3.29 -1.02"}, "cell 3": {"from_its_crystal_eV": 3.16, "charge_correction_in_that_eV": 0.2, "film's_bonds_changed": "none", "neighbours_Å": "O 2.20, O 2.22, O 2.48", "guest's_Bader_charge_e": 0.82, "cell's_moment_μB": 3.0, "guest's_Hirshfeld_moment_μB": 2.71, "highest_filled_level": {"over_the_film's_valence_edge_eV": 2.49, "share_on_the_guest": 0.8}, "lowest_empty_level": {"over_the_film's_valence_edge_eV": 3.99, "share_on_the_guest": 0.83}, "atoms_within_3.6_Å_of_the_guest_xyz": "O -0.31 0.76 -2.05; O -0.31 -0.81 2.05; O 2.15 -1.24 -0.09; O -2.23 1.30 0.91; O 0.23 -2.15 -1.68; Hf -1.07 1.06 2.49; O 0.44 2.85 -0.75; O 0.41 2.18 2.09; Si 1.78 -2.30 -1.29; Si 0.08 2.32 -2.25; Hf -0.85 -1.08 -2.96"}}}, "+2": {"mean_from_its_crystal_eV": {"r²SCAN": 3.15, "r²SCAN+rVV10": 3.08, "PBEsol": 4.05}, "mean_from_the_free_atom_eV": {"r²SCAN": -3.13, "r²SCAN+rVV10": -3.59, "PBEsol": -3.71, "HSE06": -3.07, "DD-PBE0": -3.27}, "r²SCAN_lowest_sites": {"cell 1": {"from_its_crystal_eV": 2.96, "charge_correction_in_that_eV": 0.48, "film's_bonds_changed": {"broken": {"Hf–O": 4}, "made": {"Hf–O": 5}}, "neighbours_Å": "O 1.94, O 2.04, O 2.20, O 2.26, O 2.28", "guest's_Bader_charge_e": 1.14, "cell's_moment_μB": 2.0, "guest's_Hirshfeld_moment_μB": 1.68, "highest_filled_level": {"over_the_film's_valence_edge_eV": 1.28, "share_on_the_guest": 0.72}, "lowest_empty_level": {"over_the_film's_valence_edge_eV": 2.86, "share_on_the_guest": 0.75}, "atoms_within_3.6_Å_of_the_guest_xyz": "O 1.08 1.44 -0.74; O -1.10 -1.39 1.01; O 0.70 0.67 1.98; O 1.86 -1.21 0.39; O -0.06 -0.59 -2.20; Hf 1.55 2.29 1.10; Hf -1.02 -0.20 2.80; Si -1.03 -2.84 0.25; Hf 1.50 0.72 -2.62; O -1.56 -2.61 -1.25; Si -1.05 -1.88 -2.59; Si 1.94 -2.79 -0.06; Hf 2.46 -0.72 2.30; O 0.48 -3.42 0.25; O -1.77 1.87 2.48"}, "cell 2": {"from_its_crystal_eV": 3.18, "charge_correction_in_that_eV": 0.58, "film's_bonds_changed": {"broken": {"Hf–O": 3}, "made": {"Hf–O": 2}}, "neighbours_Å": "O 2.07, O 2.07, O 2.16, O 2.29", "guest's_Bader_charge_e": 1.23, "cell's_moment_μB": 2.0, "guest's_Hirshfeld_moment_μB": 1.82, "highest_filled_level": {"over_the_film's_valence_edge_eV": 1.27, "share_on_the_guest": 0.78}, "lowest_empty_level": {"over_the_film's_valence_edge_eV": 2.71, "share_on_the_guest": 0.82}, "atoms_within_3.6_Å_of_the_guest_xyz": "O -1.75 -0.74 0.83; O -1.23 1.42 -0.88; O 1.63 0.91 -1.09; O 1.43 -1.26 1.27; O -0.25 0.06 -2.87; Si -1.49 1.09 -2.47; Hf -3.03 0.88 0.03; O -1.40 -2.42 -1.60; Si 2.79 1.67 -0.21; O 3.08 0.77 1.12; Si 0.94 -2.77 1.78; Si 3.03 -0.78 1.50"}, "cell 3": {"from_its_crystal_eV": 3.29, "charge_correction_in_that_eV": 0.78, "film's_bonds_changed": "none", "neighbours_Å": "O 2.14, O 2.15, O 2.34, O 2.40", "guest's_Bader_charge_e": 1.36, "cell's_moment_μB": 4.0, "guest's_Hirshfeld_moment_μB": 3.39, "highest_filled_level": {"over_the_film's_valence_edge_eV": 0.64, "share_on_the_guest": 0.88}, "lowest_empty_level": {"over_the_film's_valence_edge_eV": 2.05, "share_on_the_guest": 0.81}, "atoms_within_3.6_Å_of_the_guest_xyz": "O -0.37 0.85 -1.93; O -0.34 -0.61 2.03; O 2.08 -1.08 -0.04; O 0.12 -1.85 -1.52; O -2.20 1.35 0.92; Si 1.70 -2.15 -1.24; O 0.39 2.93 -0.68; O 0.30 2.22 2.16; Hf -1.24 1.22 2.65; Si 0.02 2.43 -2.18; Hf -0.95 -0.98 -3.02; Si 0.51 -1.03 3.38"}}}, "+3": {"mean_from_its_crystal_eV": {"r²SCAN": 4.17, "r²SCAN+rVV10": 4.08, "PBEsol": 4.73}, "mean_from_the_free_atom_eV": {"r²SCAN": -2.1, "r²SCAN+rVV10": -2.59, "PBEsol": -3.04, "HSE06": -2.13, "DD-PBE0": -2.31}, "r²SCAN_lowest_sites": {"cell 1": {"from_its_crystal_eV": 3.62, "charge_correction_in_that_eV": 1.18, "film's_bonds_changed": {"broken": {"Hf–O": 4}, "made": {"Hf–O": 5}}, "neighbours_Å": "O 1.91, O 1.92, O 2.04, O 2.13, O 2.18", "guest's_Bader_charge_e": 1.47, "cell's_moment_μB": 1.0, "guest's_Hirshfeld_moment_μB": 0.75, "highest_filled_level": {"over_the_film's_valence_edge_eV": 0.32, "share_on_the_guest": 0.68}, "lowest_empty_level": {"over_the_film's_valence_edge_eV": 1.65, "share_on_the_guest": 0.68}, "atoms_within_3.6_Å_of_the_guest_xyz": "O 0.92 1.51 -0.73; O 1.57 -1.04 0.31; O -1.22 -1.28 1.01; O 0.60 0.69 1.92; O -0.12 -0.54 -2.11; Hf 1.48 2.38 1.15; Si -1.25 -2.75 0.25; Hf -1.10 -0.12 2.86; Hf 1.43 0.80 -2.64; Si 1.70 -2.70 -0.01; O -1.78 -2.49 -1.24; Si -1.17 -1.78 -2.56; O 0.25 -3.35 0.22; Hf 2.48 -0.70 2.29"}, "cell 2": {"from_its_crystal_eV": 4.47, "charge_correction_in_that_eV": 1.43, "film's_bonds_changed": {"broken": {"Hf–O": 3}, "made": {"Hf–O": 2}}, "neighbours_Å": "O 1.88, O 2.05, O 2.07, O 2.26", "guest's_Bader_charge_e": 1.62, "cell's_moment_μB": 3.0, "guest's_Hirshfeld_moment_μB": 2.42, "highest_filled_level": {"over_the_film's_valence_edge_eV": -0.45, "share_on_the_guest": 0.81}, "lowest_empty_level": {"over_the_film's_valence_edge_eV": 1.02, "share_on_the_guest": 0.72}, "atoms_within_3.6_Å_of_the_guest_xyz": "O -1.56 -0.70 0.80; O -1.23 1.36 -0.91; O 1.55 0.88 -1.05; O 1.41 -1.28 1.23; O -0.27 0.01 -2.90; Si -1.50 1.04 -2.52; O -1.42 -2.40 -1.62; Si 2.75 1.68 -0.21; Hf -3.13 0.94 -0.05; O 3.00 0.79 1.12; Si 0.93 -2.80 1.74; Si 3.01 -0.77 1.48"}, "cell 3": {"from_its_crystal_eV": 4.44, "charge_correction_in_that_eV": 1.69, "film's_bonds_changed": {"made": {"Hf–O": 1}}, "neighbours_Å": "O 2.00, O 2.01, O 2.03, O 2.14, O 2.21", "guest's_Bader_charge_e": 1.56, "cell's_moment_μB": 1.0, "guest's_Hirshfeld_moment_μB": 0.84, "highest_filled_level": {"over_the_film's_valence_edge_eV": 0.14, "share_on_the_guest": 0.72}, "lowest_empty_level": {"over_the_film's_valence_edge_eV": 1.3, "share_on_the_guest": 0.75}, "atoms_within_3.6_Å_of_the_guest_xyz": "O -1.55 -1.18 -0.46; O -0.31 1.24 -1.55; O 0.81 -1.22 -1.41; O 1.16 1.70 0.57; O 0.44 -1.55 1.52; O -2.71 0.81 0.81; Si -3.01 -0.57 0.02; Hf 0.18 3.15 -0.63; Hf -0.74 -2.51 -1.93; Hf 0.30 0.34 -3.28; Si 2.78 1.70 0.96; O 3.16 0.18 1.39; O 2.24 0.63 -2.56; Si 1.57 -2.76 1.62"}}}, "+4": {"mean_from_its_crystal_eV": {"r²SCAN": 6.23, "r²SCAN+rVV10": 6.13, "PBEsol": 6.6}, "mean_from_the_free_atom_eV": {"r²SCAN": -0.04, "r²SCAN+rVV10": -0.54, "PBEsol": -1.17, "HSE06": -0.03, "DD-PBE0": -0.17}, "r²SCAN_lowest_sites": {"cell 1": {"from_its_crystal_eV": 5.18, "charge_correction_in_that_eV": 2.05, "film's_bonds_changed": {"broken": {"Hf–O": 4, "Si–O": 1}, "made": {"Hf–O": 5, "Si–O": 1}}, "neighbours_Å": "O 1.88, O 1.91, O 1.93, O 1.98, O 2.21", "guest's_Bader_charge_e": 1.8, "cell's_moment_μB": 2.0, "guest's_Hirshfeld_moment_μB": 1.42, "highest_filled_level": {"over_the_film's_valence_edge_eV": -0.19, "share_on_the_guest": 0.6}, "lowest_empty_level": {"over_the_film's_valence_edge_eV": 0.92, "share_on_the_guest": 0.64}, "atoms_within_3.6_Å_of_the_guest_xyz": "O 0.92 1.57 -0.47; O 1.56 -0.99 0.47; O 0.16 -0.37 -1.88; O -1.25 -1.21 0.94; O 0.52 0.75 2.01; Hf 1.54 0.95 -2.45; Si -1.31 -2.77 0.33; Si 1.69 -2.64 0.10; Hf 1.51 2.43 1.39; Hf -1.14 -0.08 3.04; O 0.21 -3.27 0.22; Hf 2.40 -0.65 2.48"}, "cell 2": {"from_its_crystal_eV": 6.71, "charge_correction_in_that_eV": 2.38, "film's_bonds_changed": {"broken": {"Hf–O": 4, "Si–O": 1}, "made": {"Hf–O": 2, "Si–O": 1}}, "neighbours_Å": "O 1.79, O 1.90, O 2.08, O 2.33", "guest's_Bader_charge_e": 1.84, "cell's_moment_μB": 4.0, "guest's_Hirshfeld_moment_μB": 2.82, "lowest_empty_level": {"over_the_film's_valence_edge_eV": 0.13, "share_on_the_guest": 0.68}, "atoms_within_3.6_Å_of_the_guest_xyz": "O -1.02 1.37 -0.52; O -1.52 -0.81 0.80; O 1.62 0.85 -0.99; O 1.43 -1.30 1.30; O -0.20 -0.08 -2.75; Hf -3.05 0.94 -0.11; Si 2.79 1.66 -0.13; O -1.36 -2.53 -1.54; O 3.01 0.77 1.22; Si 0.93 -2.80 1.83; Si 3.03 -0.79 1.57"}, "cell 3": {"from_its_crystal_eV": 6.8, "charge_correction_in_that_eV": 2.98, "film's_bonds_changed": {"made": {"Hf–O": 2}}, "neighbours_Å": "O 1.89, O 1.93, O 1.98, O 2.13, O 2.14", "guest's_Bader_charge_e": 1.87, "cell's_moment_μB": 2.0, "guest's_Hirshfeld_moment_μB": 1.51, "highest_filled_level": {"over_the_film's_valence_edge_eV": -0.92, "share_on_the_guest": 0.67}, "lowest_empty_level": {"over_the_film's_valence_edge_eV": -0.12, "share_on_the_guest": 0.69}, "atoms_within_3.6_Å_of_the_guest_xyz": "O -0.31 1.18 -1.45; O 0.84 -1.20 -1.25; O -1.52 -1.17 -0.47; O 1.14 1.70 0.58; O 0.46 -1.44 1.52; O -2.61 0.83 0.81; Si -2.99 -0.54 0.04; Hf -0.71 -2.49 -1.99; Hf 0.21 3.24 -0.60; Hf 0.31 0.37 -3.30; Si 2.78 1.72 0.97; O 2.22 0.62 -2.56; O 3.17 0.21 1.41; Si 1.57 -2.69 1.62"}}}}, "doubts": ["Some of these results are doubtful; see the notes after them."], "notes_on_the_results": {"doubts": ["At charge +1, the cells' sites rank quite differently in PBEsol than in r²SCAN, so the mean there is probably too high, and its levels unsure.", "At charge +2, the cells' sites rank quite differently in PBEsol than in r²SCAN, so the mean there is probably too high, and its levels unsure."]}, "run_times": ["the guest's starting places, by geometry alone, 3 runs: 6 to 7 s each on 4 vCPUs (AMD EPYC).", "relaxations with a learned potential, and not DFT, 36 runs (109 atoms): 6 to 20 s each on one shared H100.", "relaxations at each charge, in r²SCAN at the searches' cutoff, in our DFT code (109 atoms): 460 s on one H100.", "relaxations at each charge, in r²SCAN at the searches' cutoff, in our DFT code, 18 runs (109 atoms): 928 to 2,196 s each on 4 vCPUs (AMD EPYC).", "relaxations of the film with the guest taken out, in r²SCAN at the searches' cutoff, in our DFT code, 4 runs (108 atoms): 223 to 1,175 s each on 4 vCPUs (AMD EPYC).", "single points in r²SCAN, with the search for lower states, in our DFT code, 2 runs (108 atoms): 227 to 308 s each on 8 vCPUs (AMD EPYC 9755).", "single points in r²SCAN, then r²SCAN+rVV10, then PBEsol, with the search for lower states, in our DFT code, 21 runs (108 to 109 atoms): 161 to 1,170 s each on 8 vCPUs (AMD EPYC, AMD EPYC 9755, Intel Xeon).", "single points in HSE06, then DD-PBE0, with the search for lower states, in our DFT code, 20 runs (108 to 109 atoms): 18 to 72 s each on one H200.", "single points in HSE06, then DD-PBE0, with the search for lower states, in our DFT code (109 atoms): 50 s on one H100.", "relaxations at each charge, in r²SCAN at the searches' cutoff, in our DFT code, 2 runs (109 atoms): 461 to 578 s each on one H200.", "the free atom in r²SCAN, in our DFT code (1 atoms): 29 s on 8 vCPUs (AMD EPYC).", "the free atom in r²SCAN+rVV10, in our DFT code (1 atoms): 34 s on 8 vCPUs (AMD EPYC).", "the free atom in PBEsol, in our DFT code (1 atoms): 9 s on 8 vCPUs (AMD EPYC).", "the free atom in HSE06, in our DFT code (1 atoms): 70 s on 8 vCPUs (AMD EPYC).", "the free atom in DD-PBE0, in our DFT code (1 atoms): 134 s on 8 vCPUs (AMD EPYC).", "the guest's own crystal, relaxed in r²SCAN, in our DFT code (2 atoms): 16 s on 8 vCPUs (AMD EPYC).", "the guest's own crystal, relaxed in r²SCAN+rVV10, in our DFT code (2 atoms): 17 s on 8 vCPUs (AMD EPYC).", "the guest's own crystal, relaxed in PBEsol, in our DFT code (2 atoms): 9 s on 8 vCPUs (AMD EPYC)."]}